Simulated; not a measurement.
{"formula": "K2Ca2SbP", "space_group": "P4mm", "property": "Mössbauer parameters", "of": {"nucleus": "121Sb"}, "method": {"name": "r²SCAN+rVV10", "program": "dft", "known_error": "In our tests its isomer shifts missed 16 measured ones by 0.5 mm/s on average, and its quadrupole couplings missed 83 measured ones of various elements, three of them Sb's, by 10% in the median."}, "notes": ["The parameters are for atoms at rest. Velocities are for the γ ray of 37.13 keV. The coupling is eQVzz, for the ground level's tabulated quadrupole moment Q of −543 mb (Stone, IAEA, INDC(NDS)-0833, 2021).", "The isomer shift is against InSb, from the density at the nucleus by a straight line that is fitted to the measured shifts of 16 sites. In our tests that line put InSb itself at +0.47 mm/s, and not at zero. How well it ranks similar crystals hasn't been tested.", "Spin–orbit coupling is left out, which can move the gradients at and beside Sb. In our tests it moved some heavy elements' by next to nothing, and Bi's in Bi₂Se₃ by over half.", "The remaining notes are on the crystal's structure and ground state.", "The gap in r²SCAN+rVV10 is typically 20 to 30% too narrow, by our tests.", "With spin–orbit coupling a gap in r²SCAN+rVV10 is usually too narrow, so it needn't be nearer the real one than the gap without."], "values": {"sites": {"Sb": {"isomer_shift_mm_per_s": 1.4, "quadrupole_coupling_mm_per_s": -3.22, "Vzz_1e21_V_per_m2": 7.35, "asymmetry": 0, "Vzz_axis": "along c (towards a neighbouring K)"}}}, "structure": {"cell": {"a": 5.129, "c": 7.873}, "sites": [["K", "1a", 0, 0, 0], ["K", "1b", 0.5, 0.5, 0.2555], ["Ca", "2c", 0.5, 0, 0.6507], ["Sb", "1a", 0, 0, 0.4274], ["P", "1b", 0.5, 0.5, 0.8222]], "relaxed_in": "r²SCAN+rVV10", "starting_structure": "a calculated one from the Open Quantum Materials Database"}, "ground_state": {"method": "r²SCAN+rVV10", "program": "dft", "energy_above_hull_meV_per_atom": 31, "magnetic_order": "none"}, "notes_on_the_results": {"notes": ["By Löwdin's projections, Sb's valence shell holds 1.63 s and 4.50 p electrons, of which the p orbital along the axis of Vzz holds 1.46 electrons, and the two across it 1.52 each on average. These counts move charge from anions to cations, so they compare only between sites with like neighbours, and to about 0.03 electron. In our tests an imbalance of under 0.2 electron followed the gradient poorly. In a few test crystals an s electron was worth about −19 mm/s of shift, and a p electron +1."]}, "run_times": {"this_property": ["r²SCAN+rVV10 single point with electric field gradients (6 atoms, 192 k-points): 18 s on 4 vCPUs (Intel Xeon).", "r²SCAN+rVV10 single point (6 atoms, 192 k-points): 25 s on 4 vCPUs (Intel Xeon).", "Together these used 2.9 vCPU-minutes."]}}